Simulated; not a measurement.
{"formula": "TaON", "space_group": "C2/m", "property": "shifts of the vibrations at Γ with pressure", "method": {"name": "harmonic modes at Γ, from force constants by perturbation theory in r²SCAN, in cells with 2% less and more volume, with the shape and atoms relaxed", "program": "The DFT code, with our own scripts for the modes and their slopes", "known_error": "In our tests on 14 insulators without moments, half of 62 measured slopes, all under 10 cm⁻¹ per GPa, were met within 0.4, and nine in ten within 1.1."}, "notes": ["A Grüneisen parameter is −d ln ν/d ln V, and a slope is that times the frequency over the bulk modulus, both at zero pressure and 0 K.", "In our tests, two codes' Grüneisen parameters differed by up to 0.15 for lines above 170 cm⁻¹, and mostly by up to 0.4 for those from 90 to 150, and none under 90 was compared. For a line near 90 cm⁻¹ that pressure softens fast, they were −5.9 and −4.4.", "Polar modes are taken at their transverse frequencies.", "The cell's angles change too, so the axes' changes needn't add up to the volume's.", "The values leave out spin–orbit coupling.", "The remaining notes are on the crystal's structure and ground state.", "A real form can lie above another if it is made at high pressure or temperature. DFT can also misrank two forms, as r²SCAN puts rutile above anatase, and hcp Co above bcc.", "The gap in r²SCAN is typically 20 to 30% too narrow, by our tests."], "structure": {"cell": {"a": 13.063, "b": 3.857, "c": 6.722, "beta": 107.68}, "sites": [["Ta", "4i", 0.1023, 0, 0.2078], ["Ta", "4i", 0.1885, 0, 0.8049], ["O", "4i", 0.1403, 0, 0.5065], ["O", "4i", 0.3649, 0, 0.7892], ["N", "4i", 0.0543, 0, 0.863], ["N", "4i", 0.2586, 0, 0.1476]], "relaxed_in": "r²SCAN", "starting_structure": "a measured one from the Crystallography Open Database"}, "values": {"highest_mode_slope_cm-1_per_GPa": 5.3, "highest_mode_gruneisen_parameter": 1.32, "least_gruneisen_parameter_of_modes_from_50_cm-1": -3.4, "modes": [{"frequency_cm-1": 71, "symmetry": "Bg", "allowed_in": "Raman", "gruneisen_parameter": 1.5, "slope_cm-1_per_GPa": 0.5, "kinetic_energy_and_motion": "Ta 97%"}, {"frequency_cm-1": 91, "symmetry": "Ag", "allowed_in": "Raman", "gruneisen_parameter": 1.7, "slope_cm-1_per_GPa": 0.7, "kinetic_energy_and_motion": "Ta 98%"}, {"frequency_cm-1": 102, "symmetry": "Au", "allowed_in": "infrared", "gruneisen_parameter": 2.3, "slope_cm-1_per_GPa": 1.0, "kinetic_energy_and_motion": "Ta 98%"}, {"frequency_cm-1": 108, "symmetry": "Ag", "allowed_in": "Raman", "gruneisen_parameter": 0.5, "slope_cm-1_per_GPa": 0.2, "kinetic_energy_and_motion": "Ta 97%"}, {"frequency_cm-1": 118, "symmetry": "Bg", "allowed_in": "Raman", "gruneisen_parameter": 1.2, "slope_cm-1_per_GPa": 0.6, "kinetic_energy_and_motion": "Ta 93%"}, {"frequency_cm-1": 161, "symmetry": "Ag", "allowed_in": "Raman", "gruneisen_parameter": -3.4, "slope_cm-1_per_GPa": -2.3, "kinetic_energy_and_motion": "O 78%, Ta 17%"}, {"frequency_cm-1": 180, "symmetry": "Bu", "allowed_in": "infrared", "gruneisen_parameter": -0.87, "slope_cm-1_per_GPa": -0.7, "kinetic_energy_and_motion": "Ta 70%, O 28%"}, {"frequency_cm-1": 221, "symmetry": "Bu", "allowed_in": "infrared", "gruneisen_parameter": 1.04, "slope_cm-1_per_GPa": 1.0, "kinetic_energy_and_motion": "Ta 51%, O 46%"}, {"frequency_cm-1": 224, "symmetry": "Au", "allowed_in": "infrared", "gruneisen_parameter": -1.18, "slope_cm-1_per_GPa": -1.1, "kinetic_energy_and_motion": "O 90%"}, {"frequency_cm-1": 228, "symmetry": "Bg", "allowed_in": "Raman", "gruneisen_parameter": -2.5, "slope_cm-1_per_GPa": -2.4, "kinetic_energy_and_motion": "O 76%, N 20%"}, {"frequency_cm-1": 229, "symmetry": "Ag", "allowed_in": "Raman", "gruneisen_parameter": 1.69, "slope_cm-1_per_GPa": 1.6, "kinetic_energy_and_motion": "Ta 74%, O 26%"}, {"frequency_cm-1": 239, "symmetry": "Bu", "allowed_in": "infrared", "gruneisen_parameter": 1.01, "slope_cm-1_per_GPa": 1.0, "kinetic_energy_and_motion": "O 74%"}, {"frequency_cm-1": 247, "symmetry": "Ag", "allowed_in": "Raman", "gruneisen_parameter": 1.98, "slope_cm-1_per_GPa": 2.0, "kinetic_energy_and_motion": "Ta 82%"}, {"frequency_cm-1": 253, "symmetry": "Bu", "allowed_in": "infrared", "gruneisen_parameter": 1.54, "slope_cm-1_per_GPa": 1.6, "kinetic_energy_and_motion": "O 50%, Ta 43%"}, {"frequency_cm-1": 269, "symmetry": "Bg", "allowed_in": "Raman", "gruneisen_parameter": -2.36, "slope_cm-1_per_GPa": -2.6, "kinetic_energy_and_motion": "N 73%, O 23%"}, {"frequency_cm-1": 282, "symmetry": "Bu", "allowed_in": "infrared", "gruneisen_parameter": 2.07, "slope_cm-1_per_GPa": 2.4, "kinetic_energy_and_motion": "Ta 39%, O 37%, N 24%"}, {"frequency_cm-1": 304, "symmetry": "Au", "allowed_in": "infrared", "gruneisen_parameter": -1.47, "slope_cm-1_per_GPa": -1.9, "kinetic_energy_and_motion": "N 94%"}, {"frequency_cm-1": 310, "symmetry": "Ag", "allowed_in": "Raman", "gruneisen_parameter": 0.71, "slope_cm-1_per_GPa": 0.9, "kinetic_energy_and_motion": "O 88%"}, {"frequency_cm-1": 335, "symmetry": "Ag", "allowed_in": "Raman", "gruneisen_parameter": 1.51, "slope_cm-1_per_GPa": 2.1, "kinetic_energy_and_motion": "O 70%, Ta 16%"}, {"frequency_cm-1": 380, "symmetry": "Bu", "allowed_in": "infrared", "gruneisen_parameter": 1.85, "slope_cm-1_per_GPa": 2.9, "kinetic_energy_and_motion": "N 59%, O 35%; stretches Ta–N"}, {"frequency_cm-1": 436, "symmetry": "Bu", "allowed_in": "infrared", "gruneisen_parameter": 1.32, "slope_cm-1_per_GPa": 2.4, "kinetic_energy_and_motion": "N 78%, O 20%; stretches Ta–N"}, {"frequency_cm-1": 487, "symmetry": "Ag", "allowed_in": "Raman", "gruneisen_parameter": 1.34, "slope_cm-1_per_GPa": 2.7, "kinetic_energy_and_motion": "N 89%; stretches Ta–N"}, {"frequency_cm-1": 500, "symmetry": "Au", "allowed_in": "infrared", "gruneisen_parameter": 3.12, "slope_cm-1_per_GPa": 6.5, "kinetic_energy_and_motion": "O 51%, N 45%; stretches Ta–O and Ta–N"}, {"frequency_cm-1": 535, "symmetry": "Ag", "allowed_in": "Raman", "gruneisen_parameter": 1.21, "slope_cm-1_per_GPa": 2.7, "kinetic_energy_and_motion": "N 87%; stretches Ta–N"}, {"frequency_cm-1": 540, "symmetry": "Bu", "allowed_in": "infrared", "gruneisen_parameter": 1.13, "slope_cm-1_per_GPa": 2.5, "kinetic_energy_and_motion": "N 82%; stretches Ta–N"}, {"frequency_cm-1": 545, "symmetry": "Bg", "allowed_in": "Raman", "gruneisen_parameter": 3.03, "slope_cm-1_per_GPa": 6.9, "kinetic_energy_and_motion": "O 83%; stretches Ta–O"}, {"frequency_cm-1": 576, "symmetry": "Ag", "allowed_in": "Raman", "gruneisen_parameter": 1.0, "slope_cm-1_per_GPa": 2.4, "kinetic_energy_and_motion": "N 94%; stretches Ta–N"}, {"frequency_cm-1": 654, "symmetry": "Au", "allowed_in": "infrared", "gruneisen_parameter": 2.28, "slope_cm-1_per_GPa": 6.2, "kinetic_energy_and_motion": "N 52%, O 47%; stretches Ta–N and Ta–O"}, {"frequency_cm-1": 707, "symmetry": "Ag", "allowed_in": "Raman", "gruneisen_parameter": 2.34, "slope_cm-1_per_GPa": 6.9, "kinetic_energy_and_motion": "O 75%, N 24%; stretches Ta–O"}, {"frequency_cm-1": 735, "symmetry": "Bg", "allowed_in": "Raman", "gruneisen_parameter": 1.72, "slope_cm-1_per_GPa": 5.3, "kinetic_energy_and_motion": "N 84%, O 15%; stretches Ta–N"}, {"frequency_cm-1": 817, "symmetry": "Bu", "allowed_in": "infrared", "gruneisen_parameter": 1.72, "slope_cm-1_per_GPa": 5.8, "kinetic_energy_and_motion": "O 80%, N 20%; stretches Ta–O"}, {"frequency_cm-1": 895, "symmetry": "Bu", "allowed_in": "infrared", "gruneisen_parameter": 1.32, "slope_cm-1_per_GPa": 4.9, "kinetic_energy_and_motion": "N 97%; stretches Ta–N"}, {"frequency_cm-1": 966, "symmetry": "Ag", "allowed_in": "Raman", "gruneisen_parameter": 1.32, "slope_cm-1_per_GPa": 5.3, "kinetic_energy_and_motion": "N 78%, O 21%; stretches Ta–N"}], "bulk_modulus_GPa": 239, "percent_change_of_axes_for_1_percent_of_volume": {"a": 0.37, "b": 0.31, "c": 0.3}}, "ground_state": {"method": "r²SCAN", "program": "dft", "energy_above_hull_meV_per_atom": 42, "magnetic_order": "none"}, "notes_on_the_results": {"notes": ["A separate calculation of its harmonic spectrum, by frozen waves, found no imaginary mode at its own wavevectors.", "The remaining notes are on the crystal's structure and ground state.", "The crystal lies 42 meV per atom above another structure of this formula, a measured one (COD 1525454) in space group P2_1/c."]}, "run_times": {"this_property": ["r²SCAN relaxation in a fixed cell, 7 runs (12 atoms, 240 k-points): from 9 s (3 steps) to 27 s (8 steps) on 16 vCPUs (AMD EPYC), summing to 1.9 min.", "r²SCAN DFPT Γ-point phonons with their ground state, 3 runs (12 atoms, 96 k-points): 18 to 25 s each on 16 vCPUs (AMD EPYC), summing to 65 s.", "Together these used 47 vCPU-minutes."]}}